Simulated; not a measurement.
{"material": "amorphous SiO₂/largely crystalline HfO₂ with an oxide layer of 75% Zr and 25% Ca", "family": "dipole layers between amorphous silica and largely crystalline hafnia", "design": {"dopant": "Zr", "codopant": "Ca", "share": 25}, "added_cations_1e14_per_cm2": {"Ca": 1.81, "Zr": 5.44}, "method": "Learned potentials made this structure. NEP89 quenched the two films, and PET-MAD relaxed them, and then, with every mass set to 25 u, melted the middle of the stack at 5000 K, held it at 3200 K for 4.5 ps, cooled it to 1400 K in 9 ps and then to 100 K, and relaxed it. r²SCAN at 500 eV (PAW, Γ point, dipole correction) then relaxed it for up to 12 steps, towards 0.12 eV/Å. Atoms tagged 0 stayed where the potentials put them, and those tagged 2 moved as one body. The undoped stacks' and crystalline oxides' values were calculated beforehand in the DFT code, with the same PAW files. A threshold shift is the vacuum step of a blank, which is the same stack with a layer of HfO₂, less this stack's.", "check_against_measurements": "This method missed its check: for six elements, differences between mean shifts were 0.32 V off, where 0.25 was allowed and predicting no change gives 0.44. That supports a large change's direction, and not its size. The other quantities are unchecked. No measured shift was compared for Ca. No measured shift was compared for Zr.", "limits": "There is no silicon channel, gate metal or fixed charge, and the layer was put at the interface by hand. The potentials have no explicit long-range electrostatics. PET-MAD's energies favour large dipoles more than r²SCAN's do, so it probably exaggerates differences between layers. The slab's free faces can set its gap. The melt's height is fixed by an assumed volume for each oxide, which the added thickness mostly repeats.", "note": "This is one small glass. Its step scatters from glass to glass by 0.6 to 1.2 V, depending on the layer, so only the mean of many is a prediction. A state's shares are as the DFT code divides it among the atoms, and another division would give other shares.", "zero_of_the_shifts": "The blank only adds HfO₂ to HfO₂, which should shift nothing, yet its vacuum step lies 0.26 ± 0.05 V from that of the stack with no layer, for an unknown cause. So the zero of these shifts is unsure by about that much, and those from the blank were mostly more negative than the measured ones.", "threshold_shift_of_all_cells_V": {"mean": -0.308, "standard_error": 0.065, "cells": 126, "mean_from_the_stack_with_no_layer": -0.053}, "r2SCAN": {"vacuum_step_hafnia_less_silica_eV": -0.43, "slab_gap_eV": 4.324, "highest_filled_state_shares": {"Si": 0.0, "O": 0.95, "Hf": 0.02, "Ca": 0.0, "Zr": 0.02}, "lowest_empty_state_shares": {"Si": 0.01, "O": 0.4, "Hf": 0.33, "Ca": 0.0, "Zr": 0.26}, "threshold_shift_V": -1.05, "largest_force_left_eV_per_angstrom": 0.104, "dopants": {"Ca": {"effective_coordination_number": 4.06, "oxygen_bond_angstrom": 2.312, "share_of_its_oxygens_on_Si": 0.56, "share_of_its_oxygens_on_Hf": 0.22}, "Zr": {"effective_coordination_number": 5.12, "oxygen_bond_angstrom": 2.062, "share_of_its_oxygens_on_Si": 0.22, "share_of_its_oxygens_on_Hf": 0.7}}, "Si_O_Si_bridges": 43, "oxygens_on_one_Si": 10, "O_O_bonds": 0}, "structure_from_the_learned_potentials": {"cell_angstrom": [10.5, 10.5, 29.0], "elements": "Si O Si O O O O O O Si O O Si O O O Si O O O Si O O O Si O O O O O Si O Si Si Si Si Si Si O O O O O Si Si O O O Si O O Si O Si Si O O Si O Si O O O O Si O O O O O Si O O Hf O O O O O O O O Hf Hf O Hf O O Hf O O O O O O O O O Hf Hf Hf Hf Hf Hf Hf O Hf O O O O O Hf Hf Hf Hf O O O Hf O O O Hf O O O Hf O O O O O Hf Hf O O O O Hf O Hf O O Ca O O Zr Zr O O O O Zr O Zr Zr O O O O Ca O O O Zr", "tags": "0010100110000100011111110000010100001110001101101101011001100100011011102112212211121121212121122212121112211112112122112222112222121221121212211111111111111111111111", "positions_angstrom": [[4.132, 8.754, 5.869], [2.688, 8.373, 5.168], [8.52, 9.856, 13.094], [7.721, 10.191, 6.231], [7.59, 9.806, 14.4], [3.812, 10.216, 6.477], [1.936, 1.716, 5.988], [4.107, 2.825, 10.171], [3.482, 8.95, 12.387], [5.612, 3.394, 6.581], [0.353, 2.418, 8.078], [10.269, 0.332, 6.584], [8.254, 7.881, 8.405], [9.551, 2.991, 10.242], [8.756, 3.938, 7.84], [3.432, 5.638, 8.288], [9.342, 2.672, 8.671], [8.305, 8.506, 12.233], [2.113, 6.779, 12.123], [6.616, 2.105, 10.41], [3.514, 7.549, 11.58], [5.88, 4.637, 10.621], [8.918, 1.308, 15.657], [1.318, 6.14, 9.711], [0.407, 1.832, 6.539], [3.043, 1.366, 8.257], [9.001, 9.326, 8.388], [4.945, 4.82, 6.158], [0.233, 7.231, 5.489], [9.993, 6.675, 11.593], [9.237, 6.753, 5.928], [3.304, 7.794, 9.984], [8.638, 3.799, 6.213], [2.546, 6.866, 8.912], [3.883, 5.871, 6.733], [1.753, 7.31, 6.015], [0.928, 6.002, 11.249], [6.68, 1.319, 11.864], [1.616, 2.371, 10.342], [9.83, 2.774, 5.712], [2.514, 5.866, 5.837], [5.71, 3.415, 8.185], [8.107, 0.564, 12.07], [4.625, 8.392, 16.231], [7.04, 8.724, 6.011], [3.488, 0.926, 13.29], [0.009, 4.809, 19.776], [8.46, 1.379, 8.193], [5.62, 3.254, 9.812], [7.504, 6.003, 12.104], [4.424, 7.41, 6.757], [8.434, 7.16, 11.428], [5.634, 8.903, 5.207], [5.907, 5.502, 12.002], [0.39, 2.913, 11.196], [9.16, 6.843, 7.55], [8.917, 5.226, 5.5], [2.987, 1.724, 9.825], [8.017, 7.329, 9.885], [3.354, 1.25, 6.689], [6.888, 8.104, 7.533], [0.703, 4.469, 11.719], [7.098, 3.296, 5.916], [4.581, 2.198, 6.177], [8.854, 0.055, 7.343], [3.222, 0.371, 10.675], [5.555, 0.116, 11.842], [1.863, 7.658, 7.634], [5.513, 4.839, 13.385], [4.887, 6.765, 11.788], [3.963, 0.004, 12.067], [8.114, 7.74, 5.265], [9.155, 1.555, 23.778], [7.226, 0.131, 16.152], [7.999, 5.063, 20.071], [6.346, 1.553, 23.828], [9.156, 5.057, 23.776], [0.705, 7.057, 18.675], [1.416, 3.304, 22.017], [3.911, 8.554, 23.779], [0.933, 8.446, 16.272], [10.168, 4.909, 17.214], [4.327, 6.762, 19.675], [10.45, 10.302, 23.405], [10.196, 2.249, 17.98], [3.82, 3.494, 19.72], [3.906, 1.56, 23.774], [1.837, 5.817, 16.424], [7.783, 1.554, 22.305], [5.405, 8.48, 20.117], [3.947, 6.803, 21.82], [3.015, 1.524, 20.191], [9.162, 8.556, 23.779], [5.261, 2.92, 18.612], [8.298, 8.561, 20.117], [3.903, 5.057, 23.78], [6.345, 5.053, 23.83], [3.941, 3.311, 21.819], [6.049, 3.414, 14.738], [5.2, 6.804, 23.405], [9.226, 3.263, 16.445], [2.534, 5.055, 22.303], [9.244, 3.165, 19.686], [9.358, 6.547, 19.676], [6.801, 8.565, 18.56], [6.666, 3.304, 22.016], [10.453, 6.804, 23.401], [5.826, 1.5, 15.696], [10.028, 6.71, 14.56], [7.995, 1.56, 20.177], [1.698, 1.017, 15.519], [9.192, 3.303, 21.822], [1.526, 5.096, 18.356], [1.382, 1.388, 18.785], [7.783, 5.054, 22.305], [4.195, 10.145, 19.662], [9.195, 10.303, 21.821], [1.096, 5.055, 23.826], [5.759, 4.7, 16.408], [9.168, 10.483, 19.685], [1.096, 1.553, 23.832], [6.352, 8.556, 23.831], [6.669, 10.303, 22.013], [5.195, 3.304, 23.403], [6.04, 6.686, 18.475], [3.854, 8.113, 17.691], [6.671, 6.806, 22.018], [5.203, 10.302, 23.403], [1.419, 10.305, 22.017], [3.946, 10.301, 21.822], [8.209, 10.088, 17.889], [9.196, 6.806, 21.819], [2.835, 0.059, 18.117], [2.538, 8.555, 22.305], [2.532, 1.555, 22.306], [5.223, 4.996, 20.17], [2.627, 5.239, 20.192], [1.422, 6.806, 22.011], [0.089, 1.577, 20.292], [10.446, 3.303, 23.405], [6.225, 8.723, 16.5], [7.787, 8.554, 22.306], [1.102, 8.553, 23.828], [2.808, 8.518, 20.043], [1.092, 8.294, 14.03], [0.104, 2.104, 12.517], [4.011, 9.722, 15.548], [3.792, 5.258, 16.035], [6.334, 4.607, 18.408], [10.089, 9.989, 13.549], [7.94, 3.993, 15.045], [6.431, 2.332, 13.062], [8.645, 7.171, 17.876], [10.205, 6.806, 16.494], [0.408, 9.982, 18.797], [3.667, 1.19, 15.242], [1.835, 8.736, 18.049], [5.73, 10.354, 18.492], [3.718, 5.317, 18.064], [4.32, 7.074, 15.335], [7.959, 3.451, 18.05], [9.428, 4.803, 13.567], [2.222, 3.191, 18.34], [0.054, 3.331, 14.911], [3.889, 3.318, 15.182], [0.115, 1.401, 14.427]]}, "structure_after_r2SCAN": {"cell_angstrom": [10.5, 10.5, 29.0], "elements": "Si O Si O O O O O O Si O O Si O O O Si O O O Si O O O Si O O O O O Si O Si Si Si Si Si Si O O O O O Si Si O O O Si O O Si O Si Si O O Si O Si O O O O Si O O O O O Si O O Hf O O O O O O O O Hf Hf O Hf O O Hf O O O O O O O O O Hf Hf Hf Hf Hf Hf Hf O Hf O O O O O Hf Hf Hf Hf O O O Hf O O O Hf O O O Hf O O O O O Hf Hf O O O O Hf O Hf O O Ca O O Zr Zr O O O O Zr O Zr Zr O O O O Ca O O O Zr", "tags": "0010100110000100011111110000010100001110001101101101011001100100011011102112212211121121212121122212121112211112112122112222112222121221121212211111111111111111111111", "positions_angstrom": [[4.132, 8.754, 5.869], [2.688, 8.373, 5.168], [8.413, 9.859, 13.065], [7.721, 10.191, 6.231], [7.432, 9.814, 14.326], [3.812, 10.216, 6.477], [1.936, 1.716, 5.988], [4.159, 2.788, 10.192], [3.447, 9.001, 12.355], [5.612, 3.394, 6.581], [0.353, 2.418, 8.078], [10.269, 0.332, 6.584], [8.254, 7.881, 8.405], [9.554, 3.004, 10.235], [8.756, 3.938, 7.84], [3.432, 5.638, 8.288], [9.342, 2.672, 8.671], [8.199, 8.533, 12.168], [2.087, 6.812, 12.097], [6.673, 2.15, 10.374], [3.483, 7.6, 11.556], [5.87, 4.685, 10.56], [8.718, 1.364, 15.541], [1.322, 6.127, 9.709], [0.407, 1.832, 6.539], [3.043, 1.366, 8.257], [9.001, 9.326, 8.388], [4.945, 4.82, 6.158], [0.233, 7.231, 5.489], [9.958, 6.729, 11.533], [9.237, 6.753, 5.928], [3.277, 7.838, 9.956], [8.638, 3.799, 6.213], [2.546, 6.866, 8.912], [3.883, 5.871, 6.733], [1.753, 7.31, 6.015], [0.891, 6.023, 11.243], [6.642, 1.36, 11.827], [1.658, 2.583, 10.251], [9.83, 2.774, 5.712], [2.514, 5.866, 5.837], [5.71, 3.415, 8.185], [8.053, 0.588, 12.046], [4.439, 8.428, 16.076], [7.04, 8.724, 6.011], [3.414, 0.989, 13.279], [-0.174, 4.858, 19.603], [8.46, 1.379, 8.193], [5.64, 3.27, 9.804], [7.459, 6.019, 12.084], [4.424, 7.41, 6.757], [8.388, 7.178, 11.405], [5.634, 8.903, 5.207], [5.854, 5.542, 11.943], [0.41, 2.945, 11.173], [9.16, 6.843, 7.55], [8.917, 5.226, 5.5], [2.972, 1.777, 9.815], [7.973, 7.31, 9.861], [3.354, 1.25, 6.689], [6.888, 8.104, 7.533], [0.626, 4.505, 11.747], [7.098, 3.296, 5.916], [4.581, 2.198, 6.177], [8.854, 0.055, 7.343], [3.07, 0.423, 10.693], [5.468, 0.207, 11.765], [1.863, 7.658, 7.634], [5.38, 4.863, 13.286], [4.866, 6.825, 11.72], [3.885, 0.074, 12.054], [8.114, 7.74, 5.265], [8.98, 1.612, 23.628], [7.054, 0.175, 16.066], [7.82, 5.119, 19.932], [6.171, 1.61, 23.679], [8.981, 5.114, 23.626], [0.509, 7.115, 18.531], [1.241, 3.361, 21.867], [3.736, 8.61, 23.63], [0.754, 8.526, 16.168], [10.018, 4.966, 17.029], [4.148, 6.813, 19.539], [10.275, 10.359, 23.255], [10.022, 2.306, 17.84], [3.648, 3.552, 19.564], [3.731, 1.617, 23.624], [1.676, 5.925, 16.288], [7.608, 1.612, 22.156], [5.228, 8.545, 19.958], [3.772, 6.86, 21.67], [2.847, 1.581, 20.03], [8.987, 8.613, 23.629], [5.085, 2.988, 18.444], [8.126, 8.613, 19.97], [3.728, 5.114, 23.63], [6.17, 5.11, 23.68], [3.766, 3.368, 21.67], [5.893, 3.455, 14.663], [5.025, 6.861, 23.255], [9.054, 3.318, 16.322], [2.36, 5.112, 22.154], [9.076, 3.216, 19.548], [9.185, 6.598, 19.546], [6.628, 8.596, 18.423], [6.491, 3.361, 21.866], [10.278, 6.861, 23.251], [5.651, 1.553, 15.605], [9.916, 6.788, 14.438], [7.83, 1.605, 20.02], [1.523, 1.119, 15.497], [9.017, 3.36, 21.672], [1.351, 5.154, 18.206], [1.216, 1.45, 18.628], [7.608, 5.112, 22.155], [4.037, 10.215, 19.509], [9.02, 10.36, 21.671], [0.922, 5.112, 23.677], [5.577, 4.784, 16.289], [9.01, 10.535, 19.544], [0.921, 1.61, 23.683], [6.177, 8.613, 23.681], [6.494, 10.36, 21.863], [5.021, 3.362, 23.253], [5.846, 6.74, 18.325], [3.677, 8.154, 17.537], [6.496, 6.862, 21.869], [5.028, 10.36, 23.254], [1.244, 10.362, 21.867], [3.771, 10.358, 21.672], [8.052, 10.11, 17.752], [9.021, 6.863, 21.669], [2.685, 0.121, 17.955], [2.364, 8.612, 22.155], [2.357, 1.612, 22.156], [5.048, 5.048, 20.026], [2.446, 5.292, 20.041], [1.247, 6.863, 21.861], [-0.066, 1.64, 20.145], [10.271, 3.36, 23.256], [6.03, 8.761, 16.362], [7.613, 8.612, 22.156], [0.928, 8.61, 23.678], [2.637, 8.584, 19.887], [1.062, 8.35, 13.992], [0.22, 1.992, 12.41], [3.786, 9.743, 15.404], [3.614, 5.314, 15.9], [6.172, 4.677, 18.283], [9.971, 9.977, 13.535], [7.757, 4.099, 14.968], [6.404, 2.393, 13.004], [8.449, 7.191, 17.753], [10.031, 6.881, 16.374], [0.247, 10.048, 18.649], [3.505, 1.244, 15.246], [1.671, 8.79, 17.933], [5.566, 10.413, 18.32], [3.531, 5.375, 17.93], [4.138, 7.122, 15.156], [7.793, 3.519, 17.911], [9.25, 4.892, 13.495], [2.051, 3.252, 18.175], [-0.157, 3.356, 14.74], [3.732, 3.371, 15.078], [-0.032, 1.418, 14.347]]}, "run_times": ["melt and quench of 2 cells with the learned potential PET-MAD, 64 runs (166 atoms): 1,982 to 6,646 s each on 4 vCPUs (AMD EPYC, Intel Xeon).", "r²SCAN relaxation, 126 runs (166 atoms): 110 to 870 s each on 16 vCPUs (AMD EPYC, Intel Xeon).", "HSE06 single point, 4 runs (166 atoms): 451 to 991 s each on 16 vCPUs (AMD EPYC, Intel Xeon)."]}